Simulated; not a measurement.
{"formula": "NbFe4Pd", "space_group": "F-43m", "property": "relaxed structure and formation energy", "method": {"name": "r²SCAN", "program": "dft", "known_error": "On magnetic metals in our tests, it missed measured formation enthalpies by 0.08 eV per atom and volumes by 2% on average. Its competing phases and elements may have used any of our builds. Put on one zero, their energies agreed within 0.13 meV per atom in nine of ten, but about one magnetic run in fifty ended in another state."}, "notes": ["A learned potential took the relaxation's first steps, and DFT finished it. No distortion of lower symmetry was looked for, except any that an order of spins or orbitals brings, so the crystal may be unstable against one.", "The hull is built from a list of measured and predicted phases of these elements, in the same method. Most of those were relaxed by a learned potential and then loosely by DFT, which in a few left the potential's cell as it was.", "In our tests the cohesive energies of 22 transition metals missed by 0.4 eV per atom on average, and a compound carries its elements' errors in proportion.", "The states at the Fermi level are averaged over about 0.1 eV.", "The formation energy is relative to bcc Nb, ferromagnetic bcc Fe and fcc Pd (ferromagnetic in r²SCAN, unlike the real metal; the moments lower that metal by about 10 meV per Pd atom).", "Our list of phases has no other structure of this formula, so none was compared.", "r²SCAN puts the magnetic metals Cr, Fe and Co too low in energy beside many of their compounds, so one that has been made can seem unstable, most of all where that element is among its competing phases. In our tests, the formation energies of CoSb, Co₂P, Zr₂Co, HfCo₂, FeGe, FeSi and Cr₃Si lay about 0.1 to 0.2 eV per atom above measured ones, but those of Pt's alloys with Cr or Fe (CrPt₃, FePt, FePt₃ and Fe₃Pt) lay about as far below.", "r²SCAN can give a metal moments that are too large, or that the real one lacks, and can choose the wrong order."], "structure": {"cell": {"a": 6.82}, "sites": [["Nb", "4a", 0, 0, 0], ["Fe", "16e", 0.6259, 0.6259, 0.6259], ["Pd", "4c", 0.25, 0.25, 0.25]], "relaxed_in": "r²SCAN", "before_relaxation": {"source": "a calculated one from the Alexandria database", "space_group": "F-43m", "cell": {"a": 6.781}, "sites": [["Nb", "4a", 0, 0, 0], ["Fe", "16e", 0.6252, 0.6252, 0.6252], ["Pd", "4c", 0.25, 0.25, 0.25]]}}, "values": {"formation_energy_eV_per_atom": -0.067, "energy_above_hull_meV_per_atom": 52, "cohesive_energy_eV_per_atom": 4.93, "band_gap_eV": 0.0, "states_at_fermi_level_per_eV_per_atom": 0.41, "unenhanced_sommerfeld_coefficient_mJ_per_K2_per_mol_of_atoms": 0.97, "density_g_per_cm3": 8.85, "volume_Å3_per_atom": 13.22, "magnetic_order": "ferrimagnetic", "kind_of_order_is_decided_in_this_method": true, "net_moment_μB_per_formula_unit": 9.06, "dimensions_of_bonding": 3, "is_polar": false, "nearest_neighbours_Å": {"Fe–Fe": 2.39, "Fe–Pd": 2.83, "Nb–Fe": 2.83}, "neighbours": {"Nb": "12 Fe at 2.83 Å and 4 Pd at 2.95 Å", "Fe": "6 Fe (3 at 2.39 and 3 at 2.43 Å), 3 Nb at 2.83 Å and 3 Pd at 2.83 Å [icosahedron]", "Pd": "12 Fe at 2.83 Å and 4 Nb at 2.95 Å"}, "lowest_mixture_of_other_formulas": [{"formula": "NbFe5", "space_group": "F-43m", "share_of_atoms": 0.5, "formation_energy_eV_per_atom": -0.019, "structure_is_from": "Alexandria"}, {"formula": "NbPd2", "space_group": "Immm", "share_of_atoms": 0.25, "formation_energy_eV_per_atom": -0.436, "structure_is_from": "the Materials Project"}, {"formula": "Fe", "share_of_atoms": 0.25}], "energy_above_that_mixture_meV_per_atom": 52}, "run_times": {"relaxation_and_ground_state": ["The learned potential PET-OMat, first guess at the structure, which DFT may not use (6 atoms): 9 s on 4 vCPUs (AMD EPYC).", "r²SCAN single point, 2 runs (6 atoms, spin-polarised): 11 s (5×5×5 k-mesh) and 18 s (8×8×8 k-mesh, light settings) on 4 vCPUs (AMD EPYC).", "r²SCAN relaxation (6 atoms, 8×8×8 k-mesh, spin-polarised, 5 steps): 17 s on 4 vCPUs (AMD EPYC).", "r²SCAN relaxation, 2 runs (12 atoms, 256 k-points, spin-polarised): 17 s (6 steps) and 36 s (7 steps) on 16 vCPUs (AMD EPYC).", "r²SCAN single point, 9 runs: from 4 s (6 atoms, 8×8×8 k-mesh, light settings) to 48 s (12 atoms, 256 k-points, spin-polarised, light settings) on 4 vCPUs (AMD EPYC), summing to 3.9 min.", "r²SCAN single point (12 atoms, 500 k-points, spin-polarised): 16 s on 16 vCPUs (AMD EPYC).", "r²SCAN single point with band energies (6 atoms, 10×10×10 k-mesh, bands at 108 k-points, spin-polarised): 28 s on 4 vCPUs (AMD EPYC).", "Together these used 40 vCPU-minutes."]}}